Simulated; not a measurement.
{"formula": "RbSrTiCl6", "space_group": "Cc", "property": "relaxed structure and formation energy", "method": {"name": "r²SCAN+U+rVV10 (U = 1.4 eV on Ti)", "program": "dft", "known_error": "On oxides and halides with a U in our tests, it missed measured formation enthalpies by 0.03 eV per atom and volumes by 2% on average. Its competing phases and elements may have used any of our builds. Put on one zero, their energies agreed within 0.13 meV per atom in nine of ten, but about one magnetic run in fifty ended in another state."}, "notes": ["A learned potential took the relaxation's first steps, and DFT finished it. No distortion of lower symmetry was looked for, except any that an order of spins or orbitals brings, so the crystal may be unstable against one.", "The hull is built from a list of measured and predicted phases of these elements, in the same method. Most of those were relaxed by a learned potential and then loosely by DFT, which in a few left the potential's cell as it was.", "The energies of the metals with a U, and of O₂, F₂ and Cl₂, each have a shift that is fitted to measured formation enthalpies.", "A label such as Cl1 counts that element's sites, in the structure's order.", "The formation energy is relative to bcc Rb, fcc Sr (ferromagnetic in r²SCAN+rVV10, unlike the real metal; the moments lower that metal by about 8 meV per Sr atom), Ti's fitted energy and Cl₂'s fitted energy.", "Our list of phases has no other structure of this formula, so none was compared.", "In our tests on five chlorides and bromides, the gap in r²SCAN with a U was up to 1.5 eV too narrow.", "r²SCAN+U+rVV10 can choose the wrong magnetic order, or give one to a crystal that really has none.", "A U can give moments to a compound with one d electron that really has none, as it does the metal SrVO₃, and VO₂, whose ions really pair.", "With a U, an order of the d orbitals can distort a crystal far more than it really does."], "caution": "Some of these results are doubtful; see the notes after them.", "structure": {"cell": {"a": 6.851, "b": 12.105, "c": 11.419, "beta": 90.44}, "sites": [["Rb", "4a", 0, 0.0006, 0], ["Sr", "4a", 0.0026, 0.3342, 0.2918], ["Ti", "4a", 0.0034, 0.3328, 0.854], ["Cl", "4a", 0.0781, 0.1652, 0.7409], ["Cl", "4a", 0.2032, 0.4535, 0.7362], ["Cl", "4a", 0.209, 0.126, 0.239], ["Cl", "4a", 0.2704, 0.2753, 0.9788], ["Cl", "4a", 0.2842, 0.2686, 0.4811], ["Cl", "4a", 0.4573, 0.0034, 0.4766]], "relaxed_in": "r²SCAN+U+rVV10 (U = 1.4 eV on Ti)", "before_relaxation": {"source": "a calculated one from the Alexandria database", "space_group": "P-31c", "cell": {"a": 7.113, "c": 13.993}, "sites": [["Rb", "2b", 0, 0, 0], ["Sr", "2c", "1/3", "2/3", 0.25], ["Ti", "2d", "2/3", "1/3", 0.25], ["Cl", "12i", 0.0481, 0.3927, 0.6475]]}}, "values": {"formation_energy_eV_per_atom": -2.29, "energy_above_hull_meV_per_atom": 43, "band_gap_eV": 1.74, "gap_is_direct": true, "least_direct_gap_eV": 1.74, "density_g_per_cm3": 3.04, "volume_Å3_per_atom": 26.31, "magnetic_order": "ferromagnetic", "kind_of_order_is_decided_in_this_method": false, "net_moment_μB_per_formula_unit": 1.0, "dimensions_of_bonding": 3, "is_polar": true, "nearest_neighbours_Å": {"Ti–Cl": 2.41, "Sr–Cl": 2.95, "Rb–Cl": 3.15}, "neighbours": {"Rb": "12 Cl at 3.15 to 3.82 Å [distorted RbCl₁₂ cuboctahedron]", "Sr": "6 Cl at 2.95 to 2.99 Å", "Ti": "6 Cl at 2.41 to 2.46 Å [TiCl₆ octahedron, angles 85 to 95°]", "Cl1, Cl2 and Cl3": "1 Ti at 2.42 to 2.46 Å, 1 Sr at 2.95 to 2.99 Å and 2 Rb at 3.43 to 3.67 Å", "Cl4, Cl5 and Cl6": "1 Ti at 2.41 to 2.45 Å, 1 Sr at 2.96 to 2.99 Å and 2 Rb (1 at 3.15 to 3.17 and 1 at 3.73 to 3.82 Å)"}, "lowest_mixture_of_other_formulas": [{"formula": "Rb3Ti2Cl9", "space_group": "Cmc2_1", "share_of_atoms": 0.389, "formation_energy_eV_per_atom": -2.116, "structure_is_by_analogy": true}, {"formula": "SrCl2", "space_group": "Pnma", "share_of_atoms": 0.333, "formation_energy_eV_per_atom": -2.857, "structure_is_by_analogy": true}, {"formula": "RbTi2Cl7", "space_group": "P2_1/m", "share_of_atoms": 0.278, "formation_energy_eV_per_atom": -2.006, "structure_is_by_analogy": true}], "energy_above_that_mixture_meV_per_atom": 43}, "notes_on_the_results": {"notes": ["The lowest orders that were compared lie within 1 meV per magnetic atom of each other, so in this method the crystal would order only below about 10 K, if at all, unless other pairs of spins couple more strongly.", "The crystal's relaxation moved far from the starting structure.", "The crystal's relaxation began in space group P-31c with 18 atoms in the primitive cell, and didn't keep that symmetry.", "Through its 6 Cl, Sr shares edges with 3 Ti. Through its 6 Cl, Ti shares edges with 3 Sr. That count leaves out Rb.", "The SrCl₂ in the mixture lies 9 meV per atom below a measured form, which is in space group Fm-3m (COD 1541509).", "The magnetic order is undecided, since the lowest states are too close to rank with confidence.", "Occupations of the d shells' natural orbitals, out of 1 for each spin, with U = 1.4 eV on Ti: Ti, majority 0.99, 0.27, 0.24, 0.11, 0.10 and minority 0.23, 0.22, 0.09, 0.08, 0.07.", "The electrons with a U may settle in several states, and this is the lowest that a search found in this cell. The orbitals with a U have less symmetry than the starting structure, and the atoms were free to follow.", "The band gap is direct, at the zone-boundary point k = (0, 1, 0). Both edges of the gap belong to the majority spin. Here k is in the reciprocal axes of the conventional cell."]}, "run_times": {"relaxation_and_ground_state": ["The learned potential PET-MAD, first guess at the structure, which DFT may not use (18 atoms): 11 s on 4 vCPUs (Intel Xeon).", "r²SCAN+U+rVV10 single point, 2 runs (spin-polarised): 36 s (36 atoms, 50 k-points, light settings) and 44 s (18 atoms, 32 k-points) on 16 vCPUs (Intel Xeon).", "r²SCAN+U+rVV10 search for the lowest filling of the orbitals, 3 runs (18 atoms, spin-polarised, light settings): from 39 s (12 k-points) to 12 min (2×2×2 k-mesh) on 4 vCPUs (Intel Xeon), summing to 18 min.", "r²SCAN+U+rVV10 single point, 27 runs (spin-polarised): from 10 s (18 atoms, 16 k-points) to 1.8 min (36 atoms, 54 k-points, light settings) on 16 vCPUs, summing to 13 min.", "r²SCAN+U+rVV10 single point, 3 runs (18 atoms, light settings): from 21 s (24 k-points) to 23 s (12 k-points, spin-polarised) on 4 vCPUs (Intel Xeon), summing to 65 s.", "r²SCAN+U+rVV10 relaxation, 6 runs (18 atoms, spin-polarised): from 14 s (32 k-points, 7 steps) to 2.0 min (16 k-points, 20 steps) on 16 vCPUs, summing to 4.3 min.", "r²SCAN+U+rVV10 single point with band energies, 3 runs (18 atoms, 96 k-points, spin-polarised): from 29 s (bands at 10 k-points) to 48 s (bands at 12 k-points) on 16 vCPUs, summing to 2.1 min.", "Together these used 6.8 vCPU-hours."]}}